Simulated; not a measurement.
{"formula": "La2Zn4Ga3Si", "space_group": "P-4m2", "property": "plasma frequency and Fermi velocity", "method": {"name": "r²SCAN", "program": "The DFT code and BoltzTraP2 26.3.1", "known_error": "In our tests on 28 metals, its plasma frequencies missed the measured ones by 13% in the median and were mostly too high, most of all in the magnets Fe and FeSn, at 1.7 and 2.6 times the measured."}, "notes": ["BoltzTraP2 interpolated the bands from 1768 irreducible k-points. The sums over the Fermi surface are at 300 K, without spin–orbit coupling. The plasma frequency is Drude's, unscreened. All electrons are taken to have one mean free path λ, which isn't calculated. Correlations that make electrons heavier are left out."], "values": {"plasma_frequency_eV": 3.83, "rms_fermi_velocity_1e5_m_per_s": 6.19, "resistivity_times_mean_free_path_1e-16_ohm_m2": 22.4, "lowest_plasma_frequency_eV": 3.1, "highest_plasma_frequency_eV": 4.14, "resistivity_times_mean_free_path_along_best_axis_1e-16_ohm_m2": 19.7, "resistivity_times_mean_free_path_along_worst_axis_1e-16_ohm_m2": 30.4}, "structure": {"cell": {"a": 4.313, "c": 10.373}, "sites": [["La", "2g", 0, 0.5, 0.2523], ["Zn", "1a", 0, 0, 0], ["Zn", "1b", 0.5, 0.5, 0], ["Zn", "2g", 0, 0.5, 0.6291], ["Ga", "1c", 0.5, 0.5, 0.5], ["Ga", "2g", 0, 0.5, 0.8672], ["Si", "1d", 0, 0, 0.5]], "relaxed_in": "r²SCAN", "starting_structure": "a calculated one from the Alexandria database"}, "ground_state": {"method": "r²SCAN", "program": "dft", "energy_above_hull_meV_per_atom": 32, "magnetic_order": "none"}, "notes_on_the_results": {"notes": ["The plasma frequency is 4.14 eV in the ab plane and 3.10 along c, with a root mean square of 3.83. On their own k-mesh, these sums have 0.28 states per eV and atom at the Fermi level.", "The resistivity times λ is 19.7 × 10⁻¹⁶ Ω m² in the ab plane and 30.4 along c, with a harmonic mean of 22.4."]}, "run_times": {"this_property": ["r²SCAN single point with band energies (10 atoms, 256 k-points, bands at 50 k-points): 22 s on 4 vCPUs (AMD EPYC).", "r²SCAN single point with band energies, 8 runs (10 atoms, 256 k-points): from 13 s (bands at 115 k-points) to 65 s (bands at 1,768 k-points) on 16 vCPUs (AMD EPYC), summing to 3.8 min.", "BoltzTraP2, band interpolation and Boltzmann transport, 5 runs (10 atoms, 6 bands): from 4 s (50 irreducible k-points) to 32 s (1,768 irreducible k-points) on 4 vCPUs (AMD EPYC), summing to 59 s.", "Together these used 66 vCPU-minutes."]}}